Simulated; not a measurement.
{"formula": "Mn2AlCr3Se8", "space_group": "R-3m", "property": "phonon spectrum", "method": {"name": "harmonic phonons by finite displacements in r²SCAN", "program": "The DFT code for the forces and phonopy 4.13 for the interpolation, with our own scripts for the force constants and sums", "known_error": "In our tests of r²SCAN on magnetic insulators, mostly with a U, the highest optical frequency at Γ, without any longitudinal shift, was typically 1% from the measured one and at worst 35% (17 crystals), and the entropy, which lacks the spins' part, up to 22% too low (4)."}, "notes": ["The force constants are from frozen waves at 4 distinct wavevectors, on a superlattice that is at least 15 Å across.", "The LO–TO splitting is from Born charges and ε∞ found by perturbation theory with PBEsol+U, on the crystal as relaxed in PBEsol+U, with a U of 2.8 eV on Cr and 3.9 eV on Mn, so the longitudinal modes and the highest frequency are less sure than the rest.", "The optical frequencies at Γ are without the shift of the longitudinal modes.", "The sums over the modes are given whether or not the crystal survives to each temperature, and leave out anharmonicity, thermal expansion and the spins' part.", "An instability between the calculated wavevectors could be missed, as could a weak one to a uniform strain.", "The Debye temperature is that of a Debye spectrum with the same mean frequency, and can lie far from the usual one, which rests on the sound waves.", "The dispersion's lines are in the reciprocal axes of the conventional cell, and run from Γ up to the wave that doubles the primitive cell. A point with * is interpolated, which is least sure for the lowest branches, and can make a real mode imaginary. At ζ = 0 the longitudinal modes have their shift for that direction.", "Wavevectors q are in the reciprocal axes of the conventional cell.", "The remaining notes are on the crystal's structure and ground state.", "r²SCAN can choose the wrong magnetic order, or give one to a crystal that really has none."], "caution": "The crystal's structure or ground state is in some doubt; see the notes after the results.", "values": {"has_imaginary_modes": false, "highest_frequency_cm-1": 333, "optical_frequencies_at_gamma_cm-1": [92, 92, 93, 97, 97, 98, 108, 108, 111, 131, 131, 138, 144, 144, 144, 144, 171, 171, 173, 205, 220, 221, 221, 221, 231, 231, 232, 232, 234, 240, 240, 240, 257, 257, 266, 279, 301, 301, 317], "highest_longitudinal_frequency_at_gamma_cm-1": 330, "frequencies_at_zone_boundary_cm-1": {"q = (0, 0, 3/2)": [47, 47, 75, 75, 83, 104, 104, 107, 116, 123, 123, 126, 134, 137, 137, 147, 147, 149, 150, 150, 165, 165, 184, 192, 218, 218, 230, 230, 234, 234, 234, 239, 249, 254, 254, 262, 262, 265, 265, 268, 287, 333], "q = (1/2, 0, 1/2)": [49, 50, 73, 75, 84, 100, 102, 108, 117, 121, 124, 127, 131, 135, 136, 142, 144, 148, 151, 157, 164, 168, 182, 190, 220, 223, 223, 223, 234, 236, 236, 242, 245, 249, 249, 253, 257, 266, 278, 281, 301, 313], "q = (0, 1/2, 1)": [68, 68, 71, 72, 107, 108, 109, 111, 115, 118, 119, 122, 131, 131, 143, 145, 145, 148, 150, 151, 163, 163, 182, 184, 219, 220, 224, 224, 233, 236, 242, 243, 247, 247, 255, 257, 259, 266, 273, 275, 285, 309]}, "dispersion_cm-1": {"(ζ, 0, 0)": {"ζ = 0": [0, 0, 0, 92, 93, 93, 97, 98, 99, 108, 108, 111, 131, 131, 138, 144, 144, 144, 145, 171, 171, 173, 205, 220, 221, 221, 223, 231, 231, 232, 233, 234, 240, 240, 240, 257, 266, 270, 279, 301, 305, 317], "ζ = 3/4*": [44, 60, 76, 81, 90, 96, 102, 104, 111, 113, 113, 131, 137, 140, 142, 146, 147, 148, 152, 154, 159, 165, 186, 190, 219, 221, 226, 227, 234, 235, 236, 242, 245, 248, 252, 253, 260, 269, 274, 278, 292, 320], "ζ = 3/2": [68, 68, 71, 72, 107, 108, 109, 111, 115, 118, 119, 122, 131, 131, 143, 145, 145, 148, 150, 151, 163, 163, 182, 184, 219, 220, 224, 224, 233, 236, 242, 243, 247, 247, 255, 257, 259, 266, 273, 275, 285, 309]}, "(ζ, ζ, 0)": {"ζ = 0": [0, 0, 0, 92, 93, 93, 97, 98, 99, 108, 108, 111, 131, 131, 138, 144, 144, 144, 145, 171, 171, 173, 205, 220, 221, 221, 223, 231, 231, 232, 233, 234, 240, 240, 240, 257, 266, 270, 279, 301, 305, 317], "ζ = 1/3*": [59, 72, 77, 78, 89, 95, 105, 111, 112, 114, 125, 127, 137, 140, 141, 144, 147, 147, 151, 152, 153, 165, 184, 185, 221, 221, 223, 224, 231, 237, 238, 245, 247, 248, 250, 256, 258, 265, 274, 279, 296, 305], "ζ = 1/2": [68, 68, 71, 72, 107, 108, 109, 111, 115, 118, 119, 122, 131, 131, 143, 145, 145, 148, 150, 151, 163, 163, 182, 184, 219, 220, 224, 224, 233, 236, 242, 243, 247, 247, 255, 257, 259, 266, 273, 275, 285, 309]}, "(0, 0, ζ)": {"ζ = 0": [0, 0, 0, 92, 92, 93, 97, 97, 98, 108, 108, 111, 131, 131, 138, 144, 144, 144, 144, 171, 171, 173, 205, 221, 221, 221, 223, 231, 231, 232, 232, 234, 240, 240, 240, 257, 257, 278, 282, 301, 301, 330], "ζ = 3/4*": [28, 28, 66, 86, 86, 88, 102, 102, 107, 113, 113, 114, 135, 135, 144, 144, 144, 149, 149, 163, 167, 167, 196, 199, 220, 220, 230, 230, 233, 233, 237, 237, 241, 244, 244, 256, 256, 274, 284, 289, 289, 332], "ζ = 3/2": [47, 47, 75, 75, 83, 104, 104, 107, 116, 123, 123, 126, 134, 137, 137, 147, 147, 149, 150, 150, 165, 165, 184, 192, 218, 218, 230, 230, 234, 234, 234, 239, 249, 254, 254, 262, 262, 265, 265, 268, 287, 333]}}, "density_of_states": {"bin_width_cm-1": 20, "percent_of_modes": [0, 1, 2, 5, 6, 11, 8, 15, 4, 5, 2, 15, 12, 7, 3, 3, 0]}, "mean_frequency_cm-1": 179, "mean_frequency_by_element_cm-1": {"Mn": 168, "Al": 257, "Cr": 224, "Se": 155}, "debye_temperature_of_the_mean_frequency_K": 343, "widest_gap_cm-1": 8, "branch_groups": [{"branches": 22, "range_cm-1": [0, 173], "kinetic_energy_percent": {"Se": 76, "Mn": 14}}, {"branches": 20, "range_cm-1": [181, 333], "kinetic_energy_percent": {"Cr": 36, "Se": 36, "Mn": 14, "Al": 13}}], "zero_point_energy_meV_per_atom": 33.3, "vibrational_free_energy_meV_per_atom": {"50 K": 33, "100 K": 30, "200 K": 12, "298 K": -16, "600 K": -145, "1000 K": -375}, "vibrational_entropy_J_per_K_mol_atoms": {"50 K": 2.8, "100 K": 10.0, "200 K": 22.9, "298 K": 31.9, "600 K": 48.7, "1000 K": 61.3}, "isochoric_heat_capacity_J_per_K_mol_atoms": {"50 K": 6.2, "100 K": 14.9, "200 K": 21.5, "298 K": 23.3, "600 K": 24.5, "1000 K": 24.8}, "isochoric_specific_heat_at_298_K_J_per_g_K": 0.352, "mean_on_site_force_constant_N_per_m": {"Mn": 104, "Al": 112, "Cr": 167, "Se": 128}, "rms_displacement_along_one_axis_at_298_K_Å": {"Mn": 0.097, "Al": 0.096, "Cr": 0.083, "Se": 0.088}, "rms_displacement_along_one_axis_at_0_K_Å": {"Mn": 0.047, "Al": 0.054, "Cr": 0.042, "Se": 0.041}, "rms_displacement_by_axis_at_298_K_Å": {"Mn": {"c": 0.096, "perpendicular to c": 0.097}, "Al": {"c": 0.088, "perpendicular to c": 0.1}, "Cr": {"c": 0.083, "perpendicular to c": 0.084}, "Se": {"c": 0.086, "perpendicular to c": 0.088}}}, "structure": {"cell": {"a": 7.558, "c": 18.407}, "sites": [["Mn", "6c", 0, 0, 0.3757], ["Al", "3a", 0, 0, 0], ["Cr", "9d", 0.5, 0, 0.5], ["Se", "6c", 0, 0, 0.2395], ["Se", "18h", 0.1523, 0.8477, 0.0868]], "relaxed_in": "r²SCAN", "starting_structure": "a calculated one, made by putting other elements into a structure from the Materials Project or the Crystallography Open Database and relaxing it with the learned potential PET-OMat"}, "ground_state": {"method": "r²SCAN", "program": "dft", "energy_above_hull_meV_per_atom": 7, "magnetic_order": "ferromagnetic"}, "notes_on_the_results": {"notes": ["The zone's boundary is listed only where a wave doubles the cell. The softest mode there has 69% of its kinetic energy on Se and 23% on Cr, and moves the atoms mostly perpendicular to c.", "The forces are those of its calculated ferromagnetic order at 0 K.", "The remaining notes are on the crystal's structure and ground state.", "The gap depends on the magnetic order: on the k-points of the final runs in r²SCAN, an order with opposed spins at +2.7 meV per Mn or Cr atom has a gap about 0.4 eV wider than the given order's.", "Without a U, the gap in r²SCAN of a compound with moments on an open d shell can be several times too narrow."]}, "run_times": {"this_property": ["r²SCAN single point, 48 runs (spin-polarised): from 19 s (14 atoms, 6×6×6 k-mesh) to 3.7 min (28 atoms, 108 k-points) on 16 vCPUs, summing to 1.7 h.", "PBEsol+U single point, 14 runs (14 atoms, spin-polarised): from 7 s (16 k-points, light settings) to 26 s (5×5×5 k-mesh) on 4 vCPUs (AMD EPYC), summing to 3.6 min.", "PBEsol+U search for the lowest filling of the orbitals, 2 runs (14 atoms, 2×2×2 k-mesh, spin-polarised, light settings): 9 to 15 s each on 4 vCPUs (AMD EPYC).", "PBEsol+U relaxation (14 atoms, 4×4×4 k-mesh, spin-polarised, 5 steps): 15 s on 16 vCPUs (AMD EPYC).", "PBEsol+U single point with band energies, 3 runs (14 atoms, 5×5×5 k-mesh, spin-polarised): from 16 s (bands at 34 k-points) to 17 s (bands at 61 k-points) on 16 vCPUs (AMD EPYC), summing to 49 s.", "PBEsol+U DFPT permittivity and Born charges with their ground state (14 atoms, 4×4×4 k-mesh, further k-points of its own for the field's response, spin-polarised): 1.7 min on 16 vCPUs (AMD EPYC).", "phonopy, phonon spectrum and thermal properties from given force constants (14 atoms): 4 s on 4 vCPUs (Intel Xeon).", "phonopy, phonon density of states from given force constants (14 atoms): 2 s on 4 vCPUs (Intel Xeon).", "phonopy, phonon dispersion from given force constants (14 atoms): 1 s on 4 vCPUs (Intel Xeon).", "Together these used 28 vCPU-hours."]}}